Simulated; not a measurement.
{"formula": "Ca6PbO8", "space_group": "Fm-3m", "property": "relaxed structure and formation energy", "method": {"name": "r²SCAN", "program": "our DFT code", "known_error": "On oxides and halides in our tests, it missed measured formation enthalpies by 0.07 eV per atom and volumes by 1% on average. Its competing phases and elements may have used any of our builds. Put on one zero, their energies agreed within 0.13 meV per atom in nine of ten, but about one magnetic run in fifty ended in another state."}, "notes": ["A learned potential took the relaxation's first steps, and DFT finished it. No distortion of lower symmetry was looked for, except any that an order of spins or orbitals brings, so the crystal may be unstable against one.", "The values with spin–orbit coupling rest on a further run, with no atom moved. All the others leave it out. In our tests on six compounds, our DFT code and VASP differed by 0.01 eV per atom on average in the coupling's effect on the formation energy.", "The hull is built from a list of measured and predicted phases of these elements, in the same method. Most of those were relaxed by a learned potential and then loosely by DFT, which in a few left the potential's cell as it was.", "Without spin–orbit coupling, which lowers free atoms of Tl, Pb, Bi and Po, the cohesive energy is too high.", "A label such as O1 counts that element's sites, in the structure's order.", "The formation energy is relative to fcc Ca, fcc Pb and O₂ molecules.", "Our list of phases has no other structure of this formula, so none was compared.", "The gap in r²SCAN is typically 20 to 30% too narrow, by our tests."], "values": {"formation_energy_eV_per_atom": -2.794, "energy_above_hull_meV_per_atom": 25, "cohesive_energy_eV_per_atom": 5.33, "band_gap_eV": 2.48, "gap_is_direct": false, "least_direct_gap_eV": 2.58, "density_g_per_cm3": 4.34, "volume_Å3_per_atom": 14.7, "magnetic_order": "none", "formation_energy_with_spin_orbit_eV_per_atom": -2.779, "band_gap_with_spin_orbit_eV": 2.48, "least_direct_gap_with_spin_orbit_eV": 2.58, "dimensions_of_bonding": 3, "is_polar": false, "nearest_neighbours_Å": {"Pb–O": 2.2, "Ca–O": 2.4}, "neighbours": {"Ca": "6 O (2 at 2.40 and 4 at 2.41 Å) [CaO₆ octahedron, angles 81 to 99°]", "Pb": "6 O at 2.20 Å [PbO₆ octahedron]", "O1": "6 Ca at 2.40 Å", "O2": "1 Pb at 2.20 Å and 4 Ca at 2.41 Å"}, "shortest_distances_of_other_pairs_Å": {"Ca–Ca": 3.39, "Ca–Pb": 3.39}, "lowest_mixture_of_other_formulas": [{"formula": "CaO", "space_group": "Fm-3m", "share_of_atoms": 0.533, "formation_energy_eV_per_atom": -3.219, "structure_is_from": "the Materials Project"}, {"formula": "Ca2PbO4", "space_group": "Pbam", "share_of_atoms": 0.467, "formation_energy_eV_per_atom": -2.364, "structure_is_from": "the Materials Project"}], "energy_above_that_mixture_meV_per_atom": 25}, "structure": {"cell": {"a": 9.59}, "sites": [["Ca", "24d", 0, 0.25, 0.25], ["Pb", "4a", 0, 0, 0], ["O", "8c", 0.25, 0.25, 0.25], ["O", "24e", 0.2293, 0, 0]], "relaxed_in": "r²SCAN", "before_relaxation": {"source": "a calculated one from the Alexandria database", "space_group": "Fm-3m", "cell": {"a": 9.684}, "sites": [["Ca", "24d", 0, 0.25, 0.25], ["Pb", "4a", 0, 0, 0], ["O", "8c", 0.25, 0.25, 0.25], ["O", "24e", 0.2302, 0, 0]]}}, "notes_on_the_results": {"notes": ["Through its 6 O, Ca shares edges with 8 Ca and 2 Pb, and corners with 6 Ca (Ca–O–Ca 171 to 180°). Through its 6 O, Pb shares edges with 12 Ca.", "The relaxed crystal is itself among the listed phases, one from Alexandria.", "No moments survive from a start with parallel spins.", "The band gap is indirect, from X to Γ. The least direct gap lies at Γ."]}, "run_times": {"relaxation_and_ground_state": ["The learned potential PET-MAD, first guess at the structure, which DFT may not use (15 atoms): 13 s on 4 vCPUs (Intel Xeon).", "Our DFT code, r²SCAN single point, 3 runs (15 atoms): from 5 s (6×6×6 k-mesh) to 7 s (4×4×4 k-mesh, spin-polarised) on 4 vCPUs, summing to 18 s.", "Our DFT code, r²SCAN relaxation (15 atoms, 4×4×4 k-mesh, 4 steps): 5 s on 4 vCPUs (Intel Xeon 6975P-C).", "Our DFT code, r²SCAN single point with band energies, 2 runs (15 atoms, 4×4×4 k-mesh): 7 s (bands at 5 k-points) and 9 s (bands at 20 k-points) on 4 vCPUs (Intel Xeon).", "Our DFT code, r²SCAN+SOC single point with band energies (15 atoms, 3×3×3 k-mesh, bands at 7 k-points): 21 s on 4 vCPUs (Intel Xeon).", "Together these used 4.9 vCPU-minutes."]}}